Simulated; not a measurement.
{"formula": "In2AlN3", "space_group": "Cmc2_1", "property": "spin–orbit splittings at the band edges", "method": {"name": "r²SCAN with spin–orbit coupling", "program": "dft", "known_error": "In our tests on 11 semiconductors with no atom heavier than tellurium, r²SCAN's split-off energies were typically 5% under the measured ones (in Carrier and Wei, arXiv:cond-mat/0403409), while its gaps are usually too narrow, and its spin splittings have had only one test against measurement (Sakano et al., arXiv:1205.3005)."}, "notes": ["The bands, and so the gap, were made self-consistent with spin–orbit coupling, with no atom moved.", "The remaining notes are on the crystal's structure and ground state.", "The gap in r²SCAN is typically 20 to 30% too narrow, by our tests."], "values": {"r²SCAN_gap_without_the_coupling_eV": 1.36, "r²SCAN_gap_with_the_coupling_eV": 1.36, "valence_top_at": "Γ", "conduction_bottom_at": "Γ", "valence_spin_splitting_meV": 0, "valence_spin_splitting_coefficient_α_eV_Å": "under 0.05", "conduction_spin_splitting_meV": 0, "conduction_spin_splitting_coefficient_α_eV_Å": "under 0.05"}, "structure": {"cell": {"a": 10.206, "b": 5.874, "c": 5.442}, "sites": [["In", "8b", 0.1619, 0.1736, 0], ["Al", "4a", 0, 0.341, 0.4976], ["N", "4a", 0, 0.3681, 0.1488], ["N", "8b", 0.1512, 0.1817, 0.601]], "relaxed_in": "r²SCAN", "starting_structure": "a calculated one from the Alexandria database"}, "ground_state": {"method": "r²SCAN", "program": "dft", "energy_above_hull_meV_per_atom": 12, "magnetic_order": "none"}, "notes_on_the_results": {"notes": ["Without the coupling, the valence edge at Γ has three levels within 47 meV. With it, the second pair of levels there lies 13 meV lower than the first, and the third 50 meV lower. The closest fit to one threefold level has a split-off energy of 13 meV. That doesn't count as a value, since unrelated levels can fit so small an energy by chance.", "Without the coupling, the conduction edge isn't a threefold level that lies clear of the other bands, so it gets no split-off energy.", "Spins at the valence edge: the band's two branches lie within 1 meV of each other. Near Γ they have no splitting that is linear in k, or one with a coefficient under 0.05 eV Å.", "Spins at the conduction edge: the band's two branches lie within 1 meV of each other. Near Γ they have no splitting that is linear in k, or one with a coefficient under 0.05 eV Å."]}, "run_times": {"this_property": ["r²SCAN+SOC single point with band energies (12 atoms, 72 k-points, with a search for the band edges): 51 s on 16 vCPUs (AMD EPYC)."]}}